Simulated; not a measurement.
{"formula": "LaSc3S6", "space_group": "P2_1/m", "property": "orbital make-up of the electronic states", "method": {"name": "r²SCAN, with Löwdin's projections of the states", "program": "our DFT code", "known_error": "In our tests on 61 crystals, our DFT code and VASP agreed within 0.05 eV on a centre and 1 point on a share nine times in ten, but another choice of orbitals often changes a share by 10 to 60% of itself, and typically moves a centre by 0.1 eV, or by 0.3 for an early metal's d and 0.7 for a metal's p."}, "notes": ["Our DFT code projects the states on free atoms' orbitals, made orthogonal by Löwdin's method, and our own script averages over energy, so counts and shares are approximate.", "A shell's centre is the mean energy of the middle 80% of its filled states, over all its element's atoms, and its marks are the means around their 10% and 90% points. Its count includes its share of the bonds, so a formally empty shell has one too.", "The shares of the highest filled and the lowest empty state are means over any states that are degenerate with them. Those within 0.3 eV can differ, since a flatter band nearby can outweigh that state.", "The rest of the states lies in shells that aren't named, such as most elements' outer s, or in no orbital, as between the atoms. Most metals' empty p shells aren't projected on, so their neighbours' counts and shares take in part of that weight.", "The d shells of La and Sc are wide enough to take in part of the neighbours' states, so their weight in the filled states can be too high.", "The f shell of La is empty in the free atom, so its count is mixed in from other states, and its weight in the filled states depends much on the projection."], "values": {"filled_shells": {"La 5d": {"electrons_per_atom": 1.8, "centre_eV": null, "lower_mark_eV": null, "upper_mark_eV": -1.3}, "La 4f": {"electrons_per_atom": 0.2, "centre_eV": -1.91, "lower_mark_eV": -4.1, "upper_mark_eV": -0.8}, "Sc 3d": {"electrons_per_atom": 1.6, "centre_eV": null, "lower_mark_eV": null, "upper_mark_eV": -1.2}, "S 3p": {"electrons_per_atom": 4.8, "centre_eV": -2.52, "lower_mark_eV": -4.1, "upper_mark_eV": -1.1}}, "shares_within_0.3_eV_of_the_valence_band_top_percent": {"S 3p": 91, "Sc 3d": 4, "La 4f": 1, "La 5d": 1, "the rest": 3}, "shares_within_0.3_eV_of_the_conduction_band_bottom_percent": {"Sc 3d": 52, "La 5d": 30, "S 3p": 10, "La 4f": 2, "the rest": 6}, "shares_of_the_highest_filled_state_percent": {"S 3p": 95, "Sc 3d": 2, "the rest": 3}, "shares_of_the_lowest_empty_state_percent": {"Sc 3d": 48, "La 5d": 32, "S 3p": 12, "La 4f": 2, "the rest": 7}}, "structure": {"cell": {"a": 10.72, "b": 3.838, "c": 10.926, "beta": 109.42}, "sites": [["La", "2e", 0.0553, 0.25, 0.2008], ["Sc", "2e", 0.1612, 0.25, 0.5912], ["Sc", "2e", 0.4513, 0.25, 0.3364], ["Sc", "2e", 0.6766, 0.25, 0.9986], ["S", "2e", 0.1286, 0.25, 0.9649], ["S", "2e", 0.3892, 0.25, 0.5536], ["S", "2e", 0.477, 0.25, 0.1117], ["S", "2e", 0.7189, 0.25, 0.7654], ["S", "2e", 0.7952, 0.25, 0.252], ["S", "2e", 0.9189, 0.25, 0.5847]], "relaxed_in": "r²SCAN", "starting_structure": "a calculated one from the Alexandria database"}, "ground_state": {"method": "r²SCAN", "program": "our DFT code", "energy_above_hull_meV_per_atom": 32, "magnetic_order": "none"}, "notes_on_the_results": {"notes": ["Part of La 5d lies far down, among the s bands, which pull its lower mark down to −12.2 eV, and can pull its centre too, which comes out at −4.05 eV, so neither is given as a value.", "Part of Sc 3d lies far down, among the s bands, which pull its lower mark down to −9.3 eV, and can pull its centre too, which comes out at −2.98 eV, so neither is given as a value.", "Energies are from the valence-band top, and states are counted down to −12 eV, or −17 for La 5d, Sc 3d and S 3p. A shell may have gaps between its marks, so its centre is a mean and needn't be a level. Weight in a distant band can pull a mark far out, and the centre too.", "The remaining notes are on the crystal's structure and ground state.", "At its size, the gap in r²SCAN is typically 20 to 40% too narrow, by our tests, and can be under half the real one."]}, "run_times": {"this_property": ["Our DFT code, r²SCAN single point with density of states (20 atoms, 72 k-points, 540-point k-mesh for the density of states): 1.7 min on 16 vCPUs (AMD EPYC)."]}}